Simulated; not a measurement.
{"formula": "YCoSn", "space_group": "Pnma", "property": "relaxed structure and formation energy", "method": {"name": "r²SCAN", "program": "dft", "known_error": "On magnetic metals in our tests, it missed measured formation enthalpies by 0.08 eV per atom and volumes by 2% on average."}, "notes": ["The values with spin–orbit coupling rest on a further run, with no atom moved and the spins started along c. All the others leave it out.", "The hull is built from a list of measured and predicted phases of these elements, in the same method. Most of those were relaxed by a learned potential and then loosely by DFT, which in a few left the potential's cell as it was.", "In our tests the cohesive energies of 22 transition metals missed by 0.4 eV per atom on average, and a compound carries its elements' errors in proportion.", "The states at the Fermi level are averaged over about 0.1 eV.", "r²SCAN puts the magnetic metals Cr, Fe and Co too low in energy beside many of their compounds, so one that has been made can seem unstable, most of all where that element is among its competing phases. In our tests, the formation energies of CoSb, Co₂P, Zr₂Co, HfCo₂, FeGe, FeSi and Cr₃Si lay about 0.1 to 0.2 eV per atom above measured ones, but those of Pt's alloys with Cr or Fe (CrPt₃, FePt, FePt₃ and Fe₃Pt) lay about as far below. r²SCAN puts grey tin, the reference for Sn, about 0.1 eV per atom too far below white tin, the metal (against the real difference in Mehl et al., arXiv:2010.07168). So a metal's formation energy can be about 0.1 eV too high for each Sn atom, as our fit to measured intermetallics also finds, with a wide scatter. That changes its energy above the hull only where elemental Sn is a competing phase.", "A non-collinear magnetic order, of which none was calculated, may be lower.", "r²SCAN can give a metal moments that are too large, or that the real one lacks, and can choose the wrong order."], "values": {"formation_energy_eV_per_atom": -0.503, "energy_above_hull_meV_per_atom": 66, "cohesive_energy_eV_per_atom": 4.54, "band_gap_eV": 0.0, "states_at_fermi_level_per_eV_per_atom": 0.53, "unenhanced_sommerfeld_coefficient_mJ_per_K2_per_mol_of_atoms": 1.25, "density_g_per_cm3": 7.0, "volume_Å3_per_atom": 21.07, "magnetic_order": "antiferromagnetic", "kind_of_order_is_decided_in_this_method": true, "net_moment_μB_per_formula_unit": 0.0, "formation_energy_with_spin_orbit_eV_per_atom": -0.504, "band_gap_with_spin_orbit_eV": 0.0, "states_at_fermi_level_with_spin_orbit_per_eV_per_atom": 0.54, "dimensions_of_bonding": 3, "is_polar": false, "nearest_neighbours_Å": {"Co–Sn": 2.65, "Y–Co": 2.98}, "neighbours": {"Y": "6 Co (4 at 2.98 to 3.15 and 2 at 3.69 Å), 6 Sn at 3.14 to 3.30 Å and 2 Y at 3.73 Å", "Co": "4 Sn (2 at 2.65, 1 at 2.67 and 1 at 2.71 Å), 6 Y (4 at 2.98 to 3.15 and 2 at 3.69 Å) and 2 Co at 3.42 Å", "Sn": "4 Co (2 at 2.65, 1 at 2.67 and 1 at 2.71 Å) and 6 Y at 3.14 to 3.30 Å"}, "lowest_mixture_of_other_formulas": [{"formula": "YSn", "space_group": "Cmcm", "share_of_atoms": 0.667, "formation_energy_eV_per_atom": -0.853, "structure_is_by_analogy": true}, {"formula": "Co", "share_of_atoms": 0.333}], "energy_above_that_mixture_meV_per_atom": 66}, "structure": {"cell": {"a": 7.364, "b": 4.586, "c": 7.487}, "sites": [["Y", "4c", 0.0226, 0.25, 0.2117], ["Co", "4c", 0.342, 0.25, 0.9328], ["Sn", "4c", 0.2082, 0.25, 0.602]], "relaxed_in": "r²SCAN", "before_relaxation": {"source": "a calculated one from the Materials Project", "space_group": "Pnma", "cell": {"a": 7.169, "b": 4.533, "c": 7.528}, "sites": [["Y", "4c", 0.0176, 0.25, 0.2008], ["Co", "4c", 0.3199, 0.25, 0.9244], ["Sn", "4c", 0.1954, 0.25, 0.595]]}}, "notes_on_the_results": {"notes": ["DFT reaches this structure both by itself and after a learned potential has taken the relaxation's first steps. No distortion of lower symmetry was looked for, except any that an order of spins or orbitals brings, so the crystal may be unstable against one.", "The formation energy is relative to hcp Y (ferromagnetic in r²SCAN, unlike the real metal; the moments lower it by about 40 meV per atom), ferromagnetic fcc Co (lower in r²SCAN than its usual form) and grey Sn.", "Learned potentials relaxed some other structures of this formula and put them higher, and DFT didn't calculate them. The nearest is in space group P-62m, and is estimated to lie about 60 meV per atom higher.", "The relaxed crystal is itself among the listed phases, one from the Materials Project, and the Materials Project or the COD lists a sample in its space group."]}, "run_times": {"relaxation_and_ground_state": ["r²SCAN single point, 3 runs (12 atoms): from 17 s (180 k-points, light settings) to 32 s (54 k-points, spin-polarised) on 4 vCPUs (AMD EPYC), summing to 78 s.", "r²SCAN single point, 15 runs (spin-polarised): from 23 s to 71 s (both of those: 12 atoms, 180 k-points, light settings) on 16 vCPUs (AMD EPYC), summing to 11 min.", "r²SCAN relaxation, 3 runs (12 atoms, spin-polarised): from 60 s (60 k-points, 5 steps) to 3.1 min (160 k-points, 9 steps) on 16 vCPUs (AMD EPYC), summing to 6.5 min.", "r²SCAN single point with band energies (12 atoms, 350 k-points, bands at 261 k-points, spin-polarised): 98 s on 16 vCPUs (AMD EPYC).", "r²SCAN single point with density of states (12 atoms, 108 k-points, 864-point k-mesh for the density of states, spin-polarised): 51 s on 16 vCPUs (AMD EPYC).", "r²SCAN+SOC single point with density of states (12 atoms, 108 k-points, 864-point k-mesh for the density of states): 4.4 min on 16 vCPUs (AMD EPYC).", "Together these used 6.6 vCPU-hours."]}}